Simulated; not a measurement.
{"formula": "Sr2AgGe2", "space_group": "C2/m", "property": "optical response and colour of a metal", "method": {"name": "r²SCAN", "program": "dft", "known_error": "In our tests on 21 metals, its reflectance near 633 nm missed the measured one by 4 percentage points in the median, but by 19 to 28 in copper, TiN and AuAl₂, and in an earlier test by 38 in VN."}, "notes": ["The spectrum is that of independent particles, without local fields or spin–orbit coupling. The free electrons' damping isn't calculated, but taken as 0.1 eV. The transitions between bands are smeared by 0.1 eV, and their lifetimes, which would smooth peaks and dips, are left out.", "A reflectance is a flat surface's at normal incidence, and the colour is that of its mirror reflection in daylight. They and ε are means over polarisations. The film is free-standing and has that mean ε, and the sunlight is AM1.5G. The sphere is far smaller than the wavelength, and a value for a range is a mean over photon energy. The dip is the lowest clear local minimum from 390 to 750 nm, and its place is only rough.", "r²SCAN puts the filled d bands of Ag too high, so any transitions from them begin too low, in a true metal by some tenths of an eV.", "The lowest plasmon is taken as the first energy at which ε₁ rises through zero with an ε₂ under 2, or under 5 if that zero is sharp. The strongest peak of energy loss can lie far higher. Over 8 eV ε₁ often grazes zero, so the plasmon can be many eV wide, and another zero could have counted. Its energy hasn't been tested against measurement."], "structure": {"cell": {"a": 11.471, "b": 4.628, "c": 11.446, "beta": 118.39}, "sites": [["Sr", "4i", 0.0931, 0, 0.3981], ["Sr", "4i", 0.293, 0, 0.8433], ["Ag", "4i", 0.4228, 0, 0.1758], ["Ge", "4i", 0.0503, 0, 0.9269], ["Ge", "4i", 0.3852, 0, 0.393]], "relaxed_in": "r²SCAN", "starting_structure": "a calculated one from the Alexandria database"}, "values": {"unscreened_plasma_energy_of_free_electrons_eV": 2.55, "least_unscreened_plasma_energy_over_polarisations_eV": 1.55, "polarisation_of_plasmon_and_onset": "in the direction in which the crystal conducts best", "lowest_plasmon_eV": 12.22, "interband_onset_eV": null, "reflectance_percent": {"450 nm": 44, "550 nm": 41, "633 nm": 38, "650 nm": 39}, "permittivity_at_633_nm": {"ε1": 7.1, "ε2": 11}, "dip_in_reflectance": {"wavelength_nm": 610, "reflectance_percent": 38}, "interband_ε2": {"0.5 eV": 8.9, "0.75 eV": 6.9, "1 eV": 9.1, "1.25 eV": 13, "1.5 eV": 14, "2 eV": 11, "3 eV": 13, "5 eV": 5.5}, "colour_CIELAB": {"L*": 70, "a*": -2, "b*": -4, "C*": 4}, "sunlight_absorbed_by_an_opaque_piece_percent": 58, "daylight_through_a_10_nm_film_percent": 32, "width_of_hyperbolic_range_eV": 0.05, "absorption_of_a_small_sphere_in_water_um2_per_um3": {"400 to 700 nm": 14, "700 to 1350 nm": 6.0}, "mean_interband_ε2_from_800_to_2500_nm": 10}, "ground_state": {"method": "r²SCAN", "program": "dft", "energy_above_hull_meV_per_atom": 12, "magnetic_order": "none"}, "notes_on_the_results": {"notes": ["The free electrons' plasma energy is 2.55 eV (3.3 along b, 2.5 at 13° from a and 1.6 at 41° from c). The plasmon is given for light polarised in the direction in which the crystal conducts best. That polarisation's ε₁ first rises through zero at 0.87 eV, but with an ε₂ of 8.1 that is too damped to count as a plasmon. The lowest zero that is sharp, or has little loss, is the plasmon at 12.22 eV.", "Up to 8 eV, the mean ε₂ of the transitions between bands has local peaks of 15 at 1.4 eV and 14 at 2.4 eV. For light polarised in the direction in which the crystal conducts best, the ε₂ of the transitions between bands is already over 1 at 0.3 eV, the lowest energy that is looked at, so no onset is given. A clear window, in which it stays under 1 just above the plasmon, is looked for only where the plasmon lies under 5 eV.", "At 633 nm, depending on the polarisation, the reflectance runs from 35 to 40%, a contrast of 6 points by the unrounded values.", "The absorption of a small sphere of it in water has no strong, clear peak between 0.5 and 5 eV, but rises to 81 μm² per μm³ by 5 eV. The sphere's plasmon needs ε₁ near −3.5 and a small ε₂.", "From 0.64 eV to 0.69 eV the crystal is hyperbolic: ε₁ is negative for one polarisation and positive for another, and in both larger in size than ε₂. The loss matters least at 0.67 eV, where ε is −10 + 8.7i along b and 12 + 10i at 44° from c. Its lower end is set by the positive ε₁, and just beyond it ε is 11 + 11i at 43° from c. Its upper end is set by the negative ε₁, and just beyond it ε is −8.1 + 8.3i along b."]}, "run_times": {"this_property": ["r²SCAN single point with independent-particle optics (10 atoms, 240 k-points, 94 empty bands, k·p interpolation between the k-points): 15 min on 16 vCPUs (AMD EPYC)."]}}